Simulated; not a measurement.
{"formula": "Cs3BiO3", "space_group": "P2_13", "property": "refractive index and optical absorption", "method": {"name": "r²SCAN+rVV10 by independent particles, moved to HSE06's gap, without excitons, local fields, phonons or spin–orbit coupling", "program": "dft", "known_error": "In our tests on 54 crystals with direct gaps over 1.2 eV, it missed the refractive index measured below the gap by 3% on average, while Abbe numbers were about a quarter too high, and absorption near the edge was often only half the measured."}, "notes": ["If p, d or f levels of Bi form a band edge, spin–orbit coupling mixes them, which can brighten a weak or forbidden transition, though not one that parity forbids.", "The remaining notes are on the crystal's structure and ground state.", "Without spin–orbit coupling, a wide gap in r²SCAN+rVV10 of an oxide of Bi is typically within about 10% of the measured edge of absorption."], "caution": "Some of these results are doubtful; see the notes after them.", "structure": {"cell": {"a": 9.126}, "sites": [["Cs", "4a", 0.0289, 0.0289, 0.0289], ["Cs", "4a", 0.532, 0.532, 0.532], ["Cs", "4a", 0.7716, 0.7716, 0.7716], ["Bi", "4a", 0.2607, 0.2607, 0.2607], ["O", "12b", 0.0385, 0.255, 0.2979]], "relaxed_in": "r²SCAN+rVV10", "starting_structure": "a calculated one from the Materials Project"}, "values": {"refractive_index_at_long_wavelengths": 1.88, "electronic_permittivity": 3.55, "refractive_index_at_589_nm": 1.94, "abbe_number": 21, "onset_of_direct_absorption_at_1_per_μm_eV": 4.33, "onset_above_band_gap_eV": 0.04, "onset_of_direct_absorption_at_10_per_μm_eV": 4.37, "direct_absorption_at_589_nm_per_μm": 0, "efficiency_of_an_ideal_solar_cell_0.5_μm_thick_by_direct_absorption_percent": 0.0}, "ground_state": {"method": "r²SCAN+rVV10", "program": "dft", "energy_above_hull_meV_per_atom": 0, "magnetic_order": "none"}, "notes_on_the_results": {"notes": ["Every transition is moved up by 0.75 eV, which makes the least direct gap 4.33 eV, as in HSE06. The band gap in HSE06 is 4.29 eV, and without phonons nothing is absorbed between the two.", "The transition across r²SCAN+rVV10's least direct gap, at M, is weak: its Kane energy 2|p|²/m is 0.01 eV, as a mean over polarisations. Several states lie at each end, and the Kane energy is summed over those at one end. The first transition at that point whose mean Kane energy is 1 eV or more lies 0.05 eV higher. But absorption is strong just above that gap, so the transition across the least direct gap doesn't describe the edge.", "Up to 11 eV, the mean ε₂, smoothed, has peaks of 2.6 at 4.5 eV, 3.6 at 5.2 eV and 5.3 at 6.9 eV.", "Spin–orbit coupling, which is left out, narrows the least direct gap by 0.11 eV, and may move the onsets by as much.", "The onsets share the error of HSE06's gap. In our tests on crystals other than halides to which it gave 4 to 6 eV, HSE06 missed 14 measured band gaps by 0.4 eV on average, nearly always too narrow, and 28 edges of absorption by as much, either way.", "The remaining notes are on the crystal's structure and ground state.", "Learned potentials relaxed some other structures of this formula and put them higher, and DFT didn't calculate them, so one may still be lower."]}, "run_times": {"this_property": ["HSE06 single point with band energies (28 atoms, 2×2×2 k-mesh, bands at 1 k-point): 40 s on 16 vCPUs (AMD EPYC).", "r²SCAN+rVV10 single point with independent-particle optics, 2 runs (28 atoms, 3×3×3 k-mesh): 65 s (1 k-point for the optics, 67 empty bands) and 12 min (136 empty bands) on 4 vCPUs (AMD EPYC).", "Together these used 62 vCPU-minutes."]}}